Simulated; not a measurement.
{"formula": "Ag4Zn3Al", "space_group": "P4/mmm", "property": "plasma frequency and Fermi velocity", "method": {"name": "r²SCAN", "program": "The DFT code and BoltzTraP2 26.3.1", "known_error": "In our tests on 28 metals, its plasma frequencies missed the measured ones by 13% in the median and were mostly too high, most of all in the magnets Fe and FeSn, at 1.7 and 2.6 times the measured."}, "notes": ["BoltzTraP2 interpolated the bands from 1024 irreducible k-points. The sums over the Fermi surface are at 300 K, without spin–orbit coupling. The plasma frequency is Drude's, unscreened. All electrons are taken to have one mean free path λ, which isn't calculated. Correlations that make electrons heavier are left out."], "values": {"plasma_frequency_eV": 8.05, "rms_fermi_velocity_1e5_m_per_s": 13.4, "resistivity_times_mean_free_path_1e-16_ohm_m2": 10.4, "lowest_plasma_frequency_eV": 7.7, "highest_plasma_frequency_eV": 8.22, "resistivity_times_mean_free_path_along_best_axis_1e-16_ohm_m2": 9.92, "resistivity_times_mean_free_path_along_worst_axis_1e-16_ohm_m2": 11.6}, "structure": {"cell": {"a": 3.037, "c": 13.584}, "sites": [["Ag", "2g", 0, 0, 0.1243], ["Ag", "2g", 0, 0, 0.373], ["Zn", "1c", 0.5, 0.5, 0], ["Zn", "2h", 0.5, 0.5, 0.2471], ["Al", "1d", 0.5, 0.5, 0.5]], "relaxed_in": "r²SCAN", "starting_structure": "a calculated one from the Alexandria database"}, "ground_state": {"method": "r²SCAN", "program": "dft", "energy_above_hull_meV_per_atom": 31, "magnetic_order": "none"}, "notes_on_the_results": {"notes": ["The plasma frequency is 8.22 eV in the ab plane and 7.70 along c, with a root mean square of 8.05. On their own k-mesh, these sums have 0.22 states per eV and atom at the Fermi level.", "The resistivity times λ is 9.92 × 10⁻¹⁶ Ω m² in the ab plane and 11.6 along c, with a harmonic mean of 10.4."]}, "run_times": {"this_property": ["r²SCAN single point with band energies, 2 runs (8 atoms, 324 k-points): 11 s (bands at 77 k-points) and 19 s (bands at 180 k-points) on 4 vCPUs (AMD EPYC).", "r²SCAN single point with band energies, 6 runs (8 atoms, 324 k-points): from 9 s (bands at 320 k-points) to 25 s (bands at 512 k-points) on 16 vCPUs, summing to 72 s.", "BoltzTraP2, band interpolation and Boltzmann transport, 4 runs (8 atoms, 6 bands): from 13 s (396 irreducible k-points) to 20 s (1,024 irreducible k-points) on 4 vCPUs (AMD EPYC), summing to 68 s.", "Together these used 26 vCPU-minutes."]}}